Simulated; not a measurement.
{"material": "amorphous Tb₀.₇Hf₀.₃O₁N₀.₄₃ on 4H-SiC", "family": "amorphous insulators on GaN and silicon carbide", "design": {"channel": "4H-SiC", "host": "Tb", "guest": "Hf", "share": 0.3, "nitrogen": 0.3}, "what": "one periodic stack of amorphous Tb₀.₇Hf₀.₃O₁N₀.₄₃ and 4H-SiC(0001), with two interfaces", "formula": "Hf12Tb28C120H24N20O48Si120", "method": "Quenched from the melt with the learned potential PET-MAD, and partly relaxed in r²SCAN (our DFT code) with the channel's inner planes held. The barriers use this stack's line-up, HSE06 edges for the channel, and dielectric-dependent PBE0 edges for the vibrating glass. The channel is two mirrored halves, whose backs are capped with hydrogen and face each other across a gap.", "check_against_measurements": {"summary": "Barriers for holes were compared with 18 photoemission values from three groups, mostly of simple oxides on GaN. A change of insulator within one group's values was 0.63 eV off, against 1.03 eV for predicting no change, but among the metal oxides alone it was hardly better than predicting no change. Barriers for electrons failed the same check (1.6 eV off, no better than no change), and oxynitrides, the interface's own dipole and the other properties are unchecked.", "properties": {"barrier for holes": {"bar": "missed, with an error in a change of 0.63 eV, where 0.5 was allowed and predicting no change gives 1.03", "least_change_taken_as_resolved": "0.65 eV"}}, "failed": {"barrier for electrons": "an error in a change of 1.63 eV, against a bar of 0.50 and 1.60 for predicting no change"}}, "known_limit": "Against 12 measured cases on GaN and SiC, ten of this method's conduction edges were within about 0.8 eV, as often high as low. MgO's was about 3 eV too low, and that of an oxide of Al and Ti 1.5 eV too high. So a change in the barrier for electrons between insulators was no better than predicting none. Where our DFT code holds a lanthanide's 4f shell in the core, it uses pslibrary's PAW files with an added f projector. That projector was set by agreement with VASP, so a repeat in VASP isn't wholly independent.", "caveats": ["The learned potential treated Tb as Y. DFT has Tb with its 4f shell in the core, so the edges leave out any 4f levels.", "By our own rule, a cell is partly crystallised if its cations' strongest Bragg peak is over half a perfect crystal's. Glassy ones have 0.15 to 0.4 of it, and some lie between.", "The hybrid's gaps of these glasses can miss those of real films by about 2 eV either way. Silica's is 9.9 eV against a measured 8.9 (Afanas'ev and Stesmans, 2000), and MgO's barriers on GaN are 2.3 eV for holes and 0.1 for electrons, against a measured 1.2 and 2.8 (Supardan and colleagues, 2019)."], "quench_ps": 13.8, "partly_crystallised": false, "strongest_bragg_peak_of_the_cations": 0.386, "barriers_ev": {"electrons": 0.009, "holes": 0.68}, "r2scan_gap_at_one_k_point_ev": 0.995, "largest_force_left_ev_angstrom": 0.096, "structure_from_learned_potential": {"lattice_angstrom": [[9.228, 5.328, 0.0], [-9.228, 5.328, 0.0], [0.0, 0.0, 46.842]], "sites_fractional": [["Si", 0.9936, 0.5118, 0.5855], ["Si", 0.1787, 0.8453, 0.5856], ["Si", 0.9995, 0.0008, 0.5848], ["Si", 0.1728, 0.3359, 0.5865], ["Si", 0.3267, 0.657, 0.5874], ["Si", 0.3355, 0.1727, 0.5804], ["Si", 0.508, 0.5053, 0.5896], ["Si", 0.6656, 0.8405, 0.5878], ["Si", 0.5032, 0.9981, 0.5847], ["Si", 0.6599, 0.3282, 0.5836], ["Si", 0.8317, 0.6707, 0.5852], ["Si", 0.8438, 0.1788, 0.585], ["C", 0.1676, 0.6719, 0.5721], ["C", 0.3415, 0.0073, 0.5707], ["C", 0.1652, 0.1678, 0.5712], ["C", 0.3387, 0.4987, 0.5728], ["C", 0.4953, 0.8293, 0.5724], ["C", 0.5011, 0.34, 0.5708], ["C", 0.6673, 0.673, 0.5729], ["C", 0.8351, 0.0055, 0.5722], ["C", 0.6699, 0.1658, 0.5713], ["C", 0.8251, 0.5004, 0.571], ["C", 0.0037, 0.8356, 0.572], ["C", 0.0081, 0.3453, 0.5724], ["Si", 0.1671, 0.6674, 0.5319], ["Si", 0.3347, 0.0006, 0.5306], ["Si", 0.1662, 0.1672, 0.5309], ["Si", 0.3348, 0.5001, 0.5324], ["Si", 0.4989, 0.8319, 0.5321], ["Si", 0.5002, 0.3355, 0.5309], ["Si", 0.6659, 0.6675, 0.5324], ["Si", 0.833, 0.0005, 0.5318], ["Si", 0.6673, 0.166, 0.5312], ["Si", 0.8319, 0.5003, 0.5312], ["Si", 0.0002, 0.8331, 0.5316], ["Si", 0.0022, 0.3361, 0.5319], ["C", 0.1667, 0.5, 0.518], ["C", 0.3333, 0.8333, 0.518], ["C", 0.1667, 1.0, 0.518], ["C", 0.3333, 0.3333, 0.518], ["C", 0.5, 0.6667, 0.518], ["C", 0.5, 0.1667, 0.518], ["C", 0.6667, 0.5, 0.518], ["C", 0.8333, 0.8333, 0.518], ["C", 0.6667, 1.0, 0.518], ["C", 0.8333, 0.3333, 0.518], ["C", 0.0, 0.6667, 0.518], ["C", 0.0, 0.1667, 0.518], ["Si", 0.1667, 0.5, 0.4775], ["Si", 0.3333, 0.8333, 0.4775], ["Si", 0.1667, 1.0, 0.4775], ["Si", 0.3333, 0.3333, 0.4775], ["Si", 0.5, 0.6667, 0.4775], ["Si", 0.5, 0.1667, 0.4775], ["Si", 0.6667, 0.5, 0.4775], ["Si", 0.8333, 0.8333, 0.4775], ["Si", 0.6667, 1.0, 0.4775], ["Si", 0.8333, 0.3333, 0.4775], ["Si", 0.0, 0.6667, 0.4775], ["Si", 0.0, 0.1667, 0.4775], ["C", 0.1667, 0.6667, 0.4641], ["C", 0.3333, 0.0, 0.4641], ["C", 0.1667, 0.1667, 0.4641], ["C", 0.3333, 0.5, 0.4641], ["C", 0.5, 0.8333, 0.4641], ["C", 0.5, 0.3333, 0.4641], ["C", 0.6667, 0.6667, 0.4641], ["C", 0.8333, 0.0, 0.4641], ["C", 0.6667, 0.1667, 0.4641], ["C", 0.8333, 0.5, 0.4641], ["C", 0.0, 0.8333, 0.4641], ["C", 0.0, 0.3333, 0.4641], ["Si", 0.1667, 0.6667, 0.4238], ["Si", 0.3333, 0.0, 0.4238], ["Si", 0.1667, 0.1667, 0.4238], ["Si", 0.3333, 0.5, 0.4238], ["Si", 0.5, 0.8333, 0.4238], ["Si", 0.5, 0.3333, 0.4238], ["Si", 0.6667, 0.6667, 0.4238], ["Si", 0.8333, 0.0, 0.4238], ["Si", 0.6667, 0.1667, 0.4238], ["Si", 0.8333, 0.5, 0.4238], ["Si", 0.0, 0.8333, 0.4238], ["Si", 0.0, 0.3333, 0.4238], ["C", 1.0, 0.5, 0.4105], ["C", 0.1667, 0.8333, 0.4105], ["C", 0.0, 0.0, 0.4105], ["C", 0.1667, 0.3333, 0.4105], ["C", 0.3333, 0.6667, 0.4105], ["C", 0.3333, 0.1667, 0.4105], ["C", 0.5, 0.5, 0.4105], ["C", 0.6667, 0.8333, 0.4105], ["C", 0.5, 1.0, 0.4105], ["C", 0.6667, 0.3333, 0.4105], ["C", 0.8333, 0.6667, 0.4105], ["C", 0.8333, 0.1667, 0.4105], ["Si", 1.0, 0.5, 0.37], ["Si", 0.1667, 0.8333, 0.37], ["Si", 0.0, 0.0, 0.37], ["Si", 0.1667, 0.3333, 0.37], ["Si", 0.3333, 0.6667, 0.37], ["Si", 0.3333, 0.1667, 0.37], ["Si", 0.5, 0.5, 0.37], ["Si", 0.6667, 0.8333, 0.37], ["Si", 0.5, 1.0, 0.37], ["Si", 0.6667, 0.3333, 0.37], ["Si", 0.8333, 0.6667, 0.37], ["Si", 0.8333, 0.1667, 0.37], ["C", 0.1667, 0.6667, 0.3566], ["C", 0.3333, 0.0, 0.3566], ["C", 0.1667, 0.1667, 0.3566], ["C", 0.3333, 0.5, 0.3566], ["C", 0.5, 0.8333, 0.3566], ["C", 0.5, 0.3333, 0.3566], ["C", 0.6667, 0.6667, 0.3566], ["C", 0.8333, 0.0, 0.3566], ["C", 0.6667, 0.1667, 0.3566], ["C", 0.8333, 0.5, 0.3566], ["C", 0.0, 0.8333, 0.3566], ["C", 0.0, 0.3333, 0.3566], ["H", 0.1667, 0.6667, 0.3337], ["H", 0.3333, 0.0, 0.3337], ["H", 0.1667, 0.1667, 0.3337], ["H", 0.3333, 0.5, 0.3337], ["H", 0.5, 0.8333, 0.3337], ["H", 0.5, 0.3333, 0.3337], ["H", 0.6667, 0.6667, 0.3337], ["H", 0.8333, 0.0, 0.3337], ["H", 0.6667, 0.1667, 0.3337], ["H", 0.8333, 0.5, 0.3337], ["H", 0.0, 0.8333, 0.3337], ["H", 0.0, 0.3333, 0.3337], ["Si", 0.0022, 0.5012, 0.0005], ["Si", 0.1657, 0.8307, 0.9989], ["Si", 0.0017, 0.0045, 0.9985], ["Si", 0.1637, 0.3336, 0.9999], ["Si", 0.3325, 0.6661, 0.0006], ["Si", 0.3314, 0.1695, 0.9961], ["Si", 0.499, 0.5013, 0.9985], ["Si", 0.6703, 0.8397, 0.9985], ["Si", 0.4968, 0.9987, 0.9995], ["Si", 0.664, 0.3312, 0.9985], ["Si", 0.8345, 0.6692, 0.0072], ["Si", 0.8336, 0.1672, 0.9999], ["C", 0.1666, 0.6673, 0.0138], ["C", 0.3305, 0.0006, 0.012], ["C", 0.1677, 0.1687, 0.013], ["C", 0.3336, 0.5005, 0.0134], ["C", 0.5013, 0.8337, 0.0129], ["C", 0.5002, 0.3348, 0.0119], ["C", 0.6667, 0.6697, 0.0122], ["C", 0.8337, 0.0012, 0.0133], ["C", 0.6649, 0.1664, 0.0128], ["C", 0.8321, 0.4992, 0.0127], ["C", 0.002, 0.8354, 0.0133], ["C", 0.9982, 0.3343, 0.0138], ["Si", 0.1672, 0.667, 0.0539], ["Si", 0.3328, 0.0005, 0.0529], ["Si", 0.1673, 0.1673, 0.053], ["Si", 0.3331, 0.4994, 0.0536], ["Si", 0.5006, 0.834, 0.0535], ["Si", 0.499, 0.3326, 0.0528], ["Si", 0.6659, 0.6673, 0.0541], ["Si", 0.8334, 0.0007, 0.0535], ["Si", 0.6658, 0.1663, 0.0534], ["Si", 0.8328, 0.4989, 0.0543], ["Si", 0.0013, 0.8346, 0.0543], ["Si", 1.0, 0.3332, 0.0538], ["C", 0.1667, 0.5, 0.0671], ["C", 0.3333, 0.8333, 0.0671], ["C", 0.1667, 1.0, 0.0671], ["C", 0.3333, 0.3333, 0.0671], ["C", 0.5, 0.6667, 0.0671], ["C", 0.5, 0.1667, 0.0671], ["C", 0.6667, 0.5, 0.0671], ["C", 0.8333, 0.8333, 0.0671], ["C", 0.6667, 1.0, 0.0671], ["C", 0.8333, 0.3333, 0.0671], ["C", 0.0, 0.6667, 0.0671], ["C", 0.0, 0.1667, 0.0671], ["Si", 0.1667, 0.5, 0.1075], ["Si", 0.3333, 0.8333, 0.1075], ["Si", 0.1667, 1.0, 0.1075], ["Si", 0.3333, 0.3333, 0.1075], ["Si", 0.5, 0.6667, 0.1075], ["Si", 0.5, 0.1667, 0.1075], ["Si", 0.6667, 0.5, 0.1075], ["Si", 0.8333, 0.8333, 0.1075], ["Si", 0.6667, 1.0, 0.1075], ["Si", 0.8333, 0.3333, 0.1075], ["Si", 0.0, 0.6667, 0.1075], ["Si", 0.0, 0.1667, 0.1075], ["C", 0.1667, 0.6667, 0.121], ["C", 0.3333, 0.0, 0.121], ["C", 0.1667, 0.1667, 0.121], ["C", 0.3333, 0.5, 0.121], ["C", 0.5, 0.8333, 0.121], ["C", 0.5, 0.3333, 0.121], ["C", 0.6667, 0.6667, 0.121], ["C", 0.8333, 0.0, 0.121], ["C", 0.6667, 0.1667, 0.121], ["C", 0.8333, 0.5, 0.121], ["C", 0.0, 0.8333, 0.121], ["C", 0.0, 0.3333, 0.121], ["Si", 0.1667, 0.6667, 0.1613], ["Si", 0.3333, 0.0, 0.1613], ["Si", 0.1667, 0.1667, 0.1613], ["Si", 0.3333, 0.5, 0.1613], ["Si", 0.5, 0.8333, 0.1613], ["Si", 0.5, 0.3333, 0.1613], ["Si", 0.6667, 0.6667, 0.1613], ["Si", 0.8333, 0.0, 0.1613], ["Si", 0.6667, 0.1667, 0.1613], ["Si", 0.8333, 0.5, 0.1613], ["Si", 0.0, 0.8333, 0.1613], ["Si", 0.0, 0.3333, 0.1613], ["C", 1.0, 0.5, 0.1746], ["C", 0.1667, 0.8333, 0.1746], ["C", 0.0, 0.0, 0.1746], ["C", 0.1667, 0.3333, 0.1746], ["C", 0.3333, 0.6667, 0.1746], ["C", 0.3333, 0.1667, 0.1746], ["C", 0.5, 0.5, 0.1746], ["C", 0.6667, 0.8333, 0.1746], ["C", 0.5, 1.0, 0.1746], ["C", 0.6667, 0.3333, 0.1746], ["C", 0.8333, 0.6667, 0.1746], ["C", 0.8333, 0.1667, 0.1746], ["Si", 1.0, 0.5, 0.215], ["Si", 0.1667, 0.8333, 0.215], ["Si", 0.0, 0.0, 0.215], ["Si", 0.1667, 0.3333, 0.215], ["Si", 0.3333, 0.6667, 0.215], ["Si", 0.3333, 0.1667, 0.215], ["Si", 0.5, 0.5, 0.215], ["Si", 0.6667, 0.8333, 0.215], ["Si", 0.5, 1.0, 0.215], ["Si", 0.6667, 0.3333, 0.215], ["Si", 0.8333, 0.6667, 0.215], ["Si", 0.8333, 0.1667, 0.215], ["C", 0.1667, 0.6667, 0.2285], ["C", 0.3333, 0.0, 0.2285], ["C", 0.1667, 0.1667, 0.2285], ["C", 0.3333, 0.5, 0.2285], ["C", 0.5, 0.8333, 0.2285], ["C", 0.5, 0.3333, 0.2285], ["C", 0.6667, 0.6667, 0.2285], ["C", 0.8333, 0.0, 0.2285], ["C", 0.6667, 0.1667, 0.2285], ["C", 0.8333, 0.5, 0.2285], ["C", 0.0, 0.8333, 0.2285], ["C", 0.0, 0.3333, 0.2285], ["H", 0.1667, 0.6667, 0.2513], ["H", 0.3333, 0.0, 0.2513], ["H", 0.1667, 0.1667, 0.2513], ["H", 0.3333, 0.5, 0.2513], ["H", 0.5, 0.8333, 0.2513], ["H", 0.5, 0.3333, 0.2513], ["H", 0.6667, 0.6667, 0.2513], ["H", 0.8333, 0.0, 0.2513], ["H", 0.6667, 0.1667, 0.2513], ["H", 0.8333, 0.5, 0.2513], ["H", 0.0, 0.8333, 0.2513], ["H", 0.0, 0.3333, 0.2513], ["O", 0.7679, 0.5781, 0.6869], ["Tb", 0.9629, 0.2538, 0.7034], ["Tb", 0.3248, 0.3789, 0.9381], ["Tb", 0.1609, 0.6466, 0.9338], ["Hf", 0.6741, 0.5336, 0.7278], ["Hf", 0.907, 0.4741, 0.7702], ["O", 0.9293, 0.6627, 0.7464], ["Hf", 0.0942, 0.3035, 0.7652], ["O", 0.1521, 0.8141, 0.9639], ["O", 0.2792, 0.4765, 0.7691], ["O", 0.142, 0.6741, 0.6681], ["Tb", 0.4046, 0.1235, 0.6399], ["Tb", 0.9082, 0.8771, 0.8619], ["O", 0.6707, 0.8452, 0.9631], ["N", 0.1536, 0.3248, 0.8355], ["O", 0.8643, 0.2102, 0.6197], ["O", 0.9265, 0.2225, 0.9024], ["N", 0.7573, 0.9776, 0.8555], ["N", 0.5319, 0.7483, 0.6847], ["O", 0.1592, 0.3425, 0.9654], ["Tb", 0.9846, 0.8935, 0.7658], ["N", 0.3363, 0.1774, 0.9594], ["O", 0.797, 0.8727, 0.7408], ["O", 0.7209, 0.1037, 0.7218], ["O", 0.6961, 0.295, 0.9001], ["N", 0.2498, 0.1694, 0.6708], ["O", 0.5147, 0.8099, 0.7448], ["O", 0.0681, 0.5589, 0.8492], ["O", 0.643, 0.016, 0.9159], ["O", 0.1903, 0.4353, 0.6856], ["Hf", 0.5977, 0.193, 0.7158], ["N", 0.2979, 0.6188, 0.623], ["O", 0.9176, 0.2916, 0.7853], ["Hf", 0.7177, 0.1239, 0.8787], ["O", 0.5008, 0.5148, 0.9639], ["N", 0.9637, 0.5299, 0.6208], ["Hf", 0.6432, 0.8101, 0.7785], ["O", 0.9624, 0.9271, 0.9052], ["N", 0.5263, 0.4994, 0.6263], ["O", 0.906, 0.3869, 0.6779], ["O", 0.4817, 0.3104, 0.8177], ["O", 0.2745, 0.5256, 0.9101], ["O", 0.3407, 0.1305, 0.9008], ["Tb", 0.7411, 0.4136, 0.6541], ["Tb", 0.9021, 0.1474, 0.82], ["Tb", 0.642, 0.5556, 0.8113], ["O", 0.3012, 0.8533, 0.9091], ["N", 0.5179, 0.6897, 0.8133], ["Tb", 0.2607, 0.5582, 0.8138], ["O", 0.1047, 0.6057, 0.7878], ["O", 0.6258, 0.6049, 0.7648], ["N", 0.524, 0.057, 0.8549], ["O", 0.7778, 0.4509, 0.8029], ["O", 0.1814, 0.9064, 0.7833], ["N", 0.7225, 0.3812, 0.738], ["Hf", 0.3042, 0.2129, 0.7134], ["O", 0.1161, 0.1997, 0.7303], ["O", 0.1739, 0.319, 0.6217], ["Tb", 0.6249, 0.2128, 0.8149], ["O", 0.3238, 0.7869, 0.8323], ["Tb", 0.8552, 0.3376, 0.9353], ["Tb", 0.4942, 0.8236, 0.937], ["N", 0.6625, 0.8602, 0.6236], ["Tb", 0.3568, 0.593, 0.7222], ["Hf", 0.6866, 0.907, 0.7115], ["Tb", 0.2436, 0.181, 0.8223], ["Hf", 0.0329, 0.0324, 0.6602], ["Tb", 0.014, 0.5946, 0.7081], ["O", 0.0194, 0.4149, 0.7373], ["O", 0.4909, 0.9908, 0.9643], ["Tb", 0.3487, 0.4155, 0.6574], ["O", 0.0051, 0.0061, 0.6193], ["N", 0.6383, 0.9962, 0.7982], ["Hf", 0.5488, 0.8813, 0.834], ["O", 0.3279, 0.67, 0.9657], ["O", 0.8301, 0.8303, 0.7993], ["Tb", 0.1136, 0.757, 0.8221], ["O", 0.6736, 0.327, 0.9634], ["O", 0.4982, 0.9947, 0.6205], ["N", 0.5844, 0.1843, 0.6721], ["N", 0.2095, 0.8801, 0.6219], ["Tb", 0.5081, 0.162, 0.9339], ["O", 0.0668, 0.126, 0.7881], ["Tb", 0.0792, 0.4448, 0.6434], ["Tb", 0.7063, 0.0604, 0.647], ["Tb", 0.6869, 0.7115, 0.6516], ["Tb", 0.1049, 0.4102, 0.8776], ["Tb", 0.8517, 0.4816, 0.8671], ["O", 0.8142, 0.6488, 0.8497], ["Tb", 0.331, 0.8817, 0.7547], ["O", 0.8144, 0.2746, 0.8452], ["O", 0.9843, 0.8387, 0.671], ["O", 0.2346, 0.7119, 0.7246], ["Tb", 0.8598, 0.0193, 0.9337], ["O", 0.9993, 0.5049, 0.9657], ["O", 0.6235, 0.2921, 0.6173], ["Hf", 0.325, 0.9802, 0.8738], ["O", 0.8374, 0.1694, 0.9651], ["N", 0.459, 0.4224, 0.7101], ["N", 0.3879, 0.0888, 0.7301], ["N", 0.8591, 0.0343, 0.6793], ["Hf", 0.0349, 0.7326, 0.6412], ["N", 0.1555, 0.9632, 0.8483], ["O", 0.8366, 0.6854, 0.6206], ["Tb", 0.3762, 0.7864, 0.6517], ["N", 0.0016, 0.9984, 0.9632], ["O", 0.9875, 0.5164, 0.905], ["Tb", 0.1487, 0.9773, 0.9351]]}, "structure_after_r2scan": {"lattice_angstrom": [[9.228, 5.328, 0.0], [-9.228, 5.328, 0.0], [0.0, 0.0, 46.842]], "sites_fractional": [["Si", 0.9925, 0.5089, 0.5858], ["Si", 0.1765, 0.8417, 0.5858], ["Si", 0.9974, 0.9971, 0.5851], ["Si", 0.1731, 0.3342, 0.5866], ["Si", 0.3258, 0.6545, 0.5875], ["Si", 0.3335, 0.1695, 0.5756], ["Si", 0.5065, 0.5033, 0.5894], ["Si", 0.6647, 0.8387, 0.5876], ["Si", 0.5044, 0.9971, 0.5849], ["Si", 0.6606, 0.3259, 0.5836], ["Si", 0.8311, 0.6685, 0.5854], ["Si", 0.8433, 0.1762, 0.5852], ["C", 0.1668, 0.6698, 0.5723], ["C", 0.3405, 0.005, 0.571], ["C", 0.1638, 0.1648, 0.5714], ["C", 0.338, 0.4969, 0.5727], ["C", 0.4944, 0.8279, 0.5725], ["C", 0.5002, 0.3369, 0.571], ["C", 0.667, 0.6711, 0.5731], ["C", 0.835, 0.0039, 0.5723], ["C", 0.6701, 0.1645, 0.5714], ["C", 0.8244, 0.4983, 0.5712], ["C", 0.0028, 0.8335, 0.5722], ["C", 0.0078, 0.3428, 0.5728], ["Si", 0.1665, 0.6668, 0.5321], ["Si", 0.3346, 0.9997, 0.5301], ["Si", 0.1652, 0.1667, 0.5303], ["Si", 0.3347, 0.5002, 0.5323], ["Si", 0.499, 0.8316, 0.5321], ["Si", 0.5006, 0.3355, 0.5303], ["Si", 0.6658, 0.6675, 0.5324], ["Si", 0.8328, 0.9999, 0.5319], ["Si", 0.6679, 0.1656, 0.5313], ["Si", 0.8318, 0.4997, 0.5313], ["Si", 0.9996, 0.8322, 0.5317], ["Si", 0.0023, 0.3362, 0.532], ["C", 0.1667, 0.5, 0.518], ["C", 0.3333, 0.8333, 0.518], ["C", 0.1667, 1.0, 0.518], ["C", 0.3333, 0.3333, 0.518], ["C", 0.5, 0.6667, 0.518], ["C", 0.5, 0.1667, 0.518], ["C", 0.6667, 0.5, 0.518], ["C", 0.8333, 0.8333, 0.518], ["C", 0.6667, 1.0, 0.518], ["C", 0.8333, 0.3333, 0.518], ["C", 0.0, 0.6667, 0.518], ["C", 0.0, 0.1667, 0.518], ["Si", 0.1667, 0.5, 0.4775], ["Si", 0.3333, 0.8333, 0.4775], ["Si", 0.1667, 1.0, 0.4775], ["Si", 0.3333, 0.3333, 0.4775], ["Si", 0.5, 0.6667, 0.4775], ["Si", 0.5, 0.1667, 0.4775], ["Si", 0.6667, 0.5, 0.4775], ["Si", 0.8333, 0.8333, 0.4775], ["Si", 0.6667, 1.0, 0.4775], ["Si", 0.8333, 0.3333, 0.4775], ["Si", 0.0, 0.6667, 0.4775], ["Si", 0.0, 0.1667, 0.4775], ["C", 0.1667, 0.6667, 0.4641], ["C", 0.3333, 0.0, 0.4641], ["C", 0.1667, 0.1667, 0.4641], ["C", 0.3333, 0.5, 0.4641], ["C", 0.5, 0.8333, 0.4641], ["C", 0.5, 0.3333, 0.4641], ["C", 0.6667, 0.6667, 0.4641], ["C", 0.8333, 0.0, 0.4641], ["C", 0.6667, 0.1667, 0.4641], ["C", 0.8333, 0.5, 0.4641], ["C", 0.0, 0.8333, 0.4641], ["C", 0.0, 0.3333, 0.4641], ["Si", 0.1667, 0.6667, 0.4238], ["Si", 0.3333, 0.0, 0.4238], ["Si", 0.1667, 0.1667, 0.4238], ["Si", 0.3333, 0.5, 0.4238], ["Si", 0.5, 0.8333, 0.4238], ["Si", 0.5, 0.3333, 0.4238], ["Si", 0.6667, 0.6667, 0.4238], ["Si", 0.8333, 0.0, 0.4238], ["Si", 0.6667, 0.1667, 0.4238], ["Si", 0.8333, 0.5, 0.4238], ["Si", 0.0, 0.8333, 0.4238], ["Si", 0.0, 0.3333, 0.4238], ["C", 1.0, 0.5, 0.4105], ["C", 0.1667, 0.8333, 0.4105], ["C", 0.0, 0.0, 0.4105], ["C", 0.1667, 0.3333, 0.4105], ["C", 0.3333, 0.6667, 0.4105], ["C", 0.3333, 0.1667, 0.4105], ["C", 0.5, 0.5, 0.4105], ["C", 0.6667, 0.8333, 0.4105], ["C", 0.5, 1.0, 0.4105], ["C", 0.6667, 0.3333, 0.4105], ["C", 0.8333, 0.6667, 0.4105], ["C", 0.8333, 0.1667, 0.4105], ["Si", 1.0, 0.5, 0.37], ["Si", 0.1667, 0.8333, 0.37], ["Si", 0.0, 0.0, 0.37], ["Si", 0.1667, 0.3333, 0.37], ["Si", 0.3333, 0.6667, 0.37], ["Si", 0.3333, 0.1667, 0.37], ["Si", 0.5, 0.5, 0.37], ["Si", 0.6667, 0.8333, 0.37], ["Si", 0.5, 1.0, 0.37], ["Si", 0.6667, 0.3333, 0.37], ["Si", 0.8333, 0.6667, 0.37], ["Si", 0.8333, 0.1667, 0.37], ["C", 0.1667, 0.6667, 0.3566], ["C", 0.3333, 0.0, 0.3566], ["C", 0.1667, 0.1667, 0.3566], ["C", 0.3333, 0.5, 0.3566], ["C", 0.5, 0.8333, 0.3566], ["C", 0.5, 0.3333, 0.3566], ["C", 0.6667, 0.6667, 0.3566], ["C", 0.8333, 0.0, 0.3566], ["C", 0.6667, 0.1667, 0.3566], ["C", 0.8333, 0.5, 0.3566], ["C", 0.0, 0.8333, 0.3566], ["C", 0.0, 0.3333, 0.3566], ["H", 0.1667, 0.6667, 0.3337], ["H", 0.3333, 0.0, 0.3337], ["H", 0.1667, 0.1667, 0.3337], ["H", 0.3333, 0.5, 0.3337], ["H", 0.5, 0.8333, 0.3337], ["H", 0.5, 0.3333, 0.3337], ["H", 0.6667, 0.6667, 0.3337], ["H", 0.8333, 0.0, 0.3337], ["H", 0.6667, 0.1667, 0.3337], ["H", 0.8333, 0.5, 0.3337], ["H", 0.0, 0.8333, 0.3337], ["H", 0.0, 0.3333, 0.3337], ["Si", 0.9997, 0.4973, 0.0003], ["Si", 0.1642, 0.826, 0.999], ["Si", 0.0017, 0.002, 0.9991], ["Si", 0.163, 0.3315, 0.0003], ["Si", 0.3312, 0.6624, 0.0008], ["Si", 0.3305, 0.1656, 0.9962], ["Si", 0.4983, 0.4982, 0.999], ["Si", 0.6687, 0.8358, 0.9992], ["Si", 0.4951, 0.9952, 0.9998], ["Si", 0.6625, 0.3278, 0.9983], ["Si", 0.8334, 0.6665, 0.007], ["Si", 0.8328, 0.1638, 0.0003], ["C", 0.165, 0.6631, 0.0137], ["C", 0.3291, 0.9972, 0.0121], ["C", 0.1674, 0.167, 0.0131], ["C", 0.333, 0.4979, 0.0136], ["C", 0.4997, 0.8309, 0.0131], ["C", 0.4992, 0.3317, 0.0119], ["C", 0.6656, 0.6667, 0.0126], ["C", 0.8331, 0.9982, 0.0136], ["C", 0.664, 0.1635, 0.0128], ["C", 0.8305, 0.4966, 0.0126], ["C", 0.001, 0.8324, 0.0134], ["C", 0.9971, 0.3317, 0.0139], ["Si", 0.1668, 0.6661, 0.0538], ["Si", 0.3324, 0.9998, 0.0528], ["Si", 0.1673, 0.167, 0.0531], ["Si", 0.3329, 0.4989, 0.0536], ["Si", 0.5003, 0.8334, 0.0535], ["Si", 0.4988, 0.3319, 0.0527], ["Si", 0.6659, 0.6668, 0.0541], ["Si", 0.8333, 0.0001, 0.0535], ["Si", 0.6655, 0.1657, 0.0532], ["Si", 0.8325, 0.4986, 0.0542], ["Si", 0.001, 0.834, 0.0542], ["Si", 0.9999, 0.3329, 0.0538], ["C", 0.1667, 0.5, 0.0671], ["C", 0.3333, 0.8333, 0.0671], ["C", 0.1667, 1.0, 0.0671], ["C", 0.3333, 0.3333, 0.0671], ["C", 0.5, 0.6667, 0.0671], ["C", 0.5, 0.1667, 0.0671], ["C", 0.6667, 0.5, 0.0671], ["C", 0.8333, 0.8333, 0.0671], ["C", 0.6667, 1.0, 0.0671], ["C", 0.8333, 0.3333, 0.0671], ["C", 0.0, 0.6667, 0.0671], ["C", 0.0, 0.1667, 0.0671], ["Si", 0.1667, 0.5, 0.1075], ["Si", 0.3333, 0.8333, 0.1075], ["Si", 0.1667, 1.0, 0.1075], ["Si", 0.3333, 0.3333, 0.1075], ["Si", 0.5, 0.6667, 0.1075], ["Si", 0.5, 0.1667, 0.1075], ["Si", 0.6667, 0.5, 0.1075], ["Si", 0.8333, 0.8333, 0.1075], ["Si", 0.6667, 1.0, 0.1075], ["Si", 0.8333, 0.3333, 0.1075], ["Si", 0.0, 0.6667, 0.1075], ["Si", 0.0, 0.1667, 0.1075], ["C", 0.1667, 0.6667, 0.121], ["C", 0.3333, 0.0, 0.121], ["C", 0.1667, 0.1667, 0.121], ["C", 0.3333, 0.5, 0.121], ["C", 0.5, 0.8333, 0.121], ["C", 0.5, 0.3333, 0.121], ["C", 0.6667, 0.6667, 0.121], ["C", 0.8333, 0.0, 0.121], ["C", 0.6667, 0.1667, 0.121], ["C", 0.8333, 0.5, 0.121], ["C", 0.0, 0.8333, 0.121], ["C", 0.0, 0.3333, 0.121], ["Si", 0.1667, 0.6667, 0.1613], ["Si", 0.3333, 0.0, 0.1613], ["Si", 0.1667, 0.1667, 0.1613], ["Si", 0.3333, 0.5, 0.1613], ["Si", 0.5, 0.8333, 0.1613], ["Si", 0.5, 0.3333, 0.1613], ["Si", 0.6667, 0.6667, 0.1613], ["Si", 0.8333, 0.0, 0.1613], ["Si", 0.6667, 0.1667, 0.1613], ["Si", 0.8333, 0.5, 0.1613], ["Si", 0.0, 0.8333, 0.1613], ["Si", 0.0, 0.3333, 0.1613], ["C", 1.0, 0.5, 0.1746], ["C", 0.1667, 0.8333, 0.1746], ["C", 0.0, 0.0, 0.1746], ["C", 0.1667, 0.3333, 0.1746], ["C", 0.3333, 0.6667, 0.1746], ["C", 0.3333, 0.1667, 0.1746], ["C", 0.5, 0.5, 0.1746], ["C", 0.6667, 0.8333, 0.1746], ["C", 0.5, 1.0, 0.1746], ["C", 0.6667, 0.3333, 0.1746], ["C", 0.8333, 0.6667, 0.1746], ["C", 0.8333, 0.1667, 0.1746], ["Si", 1.0, 0.5, 0.215], ["Si", 0.1667, 0.8333, 0.215], ["Si", 0.0, 0.0, 0.215], ["Si", 0.1667, 0.3333, 0.215], ["Si", 0.3333, 0.6667, 0.215], ["Si", 0.3333, 0.1667, 0.215], ["Si", 0.5, 0.5, 0.215], ["Si", 0.6667, 0.8333, 0.215], ["Si", 0.5, 1.0, 0.215], ["Si", 0.6667, 0.3333, 0.215], ["Si", 0.8333, 0.6667, 0.215], ["Si", 0.8333, 0.1667, 0.215], ["C", 0.1667, 0.6667, 0.2285], ["C", 0.3333, 0.0, 0.2285], ["C", 0.1667, 0.1667, 0.2285], ["C", 0.3333, 0.5, 0.2285], ["C", 0.5, 0.8333, 0.2285], ["C", 0.5, 0.3333, 0.2285], ["C", 0.6667, 0.6667, 0.2285], ["C", 0.8333, 0.0, 0.2285], ["C", 0.6667, 0.1667, 0.2285], ["C", 0.8333, 0.5, 0.2285], ["C", 0.0, 0.8333, 0.2285], ["C", 0.0, 0.3333, 0.2285], ["H", 0.1667, 0.6667, 0.2513], ["H", 0.3333, 0.0, 0.2513], ["H", 0.1667, 0.1667, 0.2513], ["H", 0.3333, 0.5, 0.2513], ["H", 0.5, 0.8333, 0.2513], ["H", 0.5, 0.3333, 0.2513], ["H", 0.6667, 0.6667, 0.2513], ["H", 0.8333, 0.0, 0.2513], ["H", 0.6667, 0.1667, 0.2513], ["H", 0.8333, 0.5, 0.2513], ["H", 0.0, 0.8333, 0.2513], ["H", 0.0, 0.3333, 0.2513], ["O", 0.7738, 0.5729, 0.6879], ["Tb", 0.9557, 0.2388, 0.7041], ["Tb", 0.3247, 0.369, 0.9388], ["Tb", 0.1584, 0.626, 0.933], ["Hf", 0.6791, 0.5367, 0.7289], ["Hf", 0.896, 0.4539, 0.7705], ["O", 0.9229, 0.648, 0.7483], ["Hf", 0.091, 0.2927, 0.766], ["O", 0.1502, 0.804, 0.9641], ["O", 0.2754, 0.4672, 0.7698], ["O", 0.1404, 0.6674, 0.6685], ["Tb", 0.4121, 0.1312, 0.6405], ["Tb", 0.9015, 0.8594, 0.8638], ["O", 0.6688, 0.839, 0.9638], ["N", 0.1415, 0.2962, 0.8335], ["O", 0.8623, 0.2056, 0.6201], ["O", 0.9204, 0.2007, 0.9024], ["N", 0.7404, 0.9491, 0.8565], ["N", 0.5215, 0.7355, 0.6838], ["O", 0.1601, 0.3411, 0.9657], ["Tb", 0.9769, 0.8834, 0.7627], ["N", 0.3342, 0.1693, 0.9594], ["O", 0.7737, 0.8028, 0.734], ["O", 0.7105, 0.084, 0.7217], ["O", 0.6932, 0.2874, 0.8985], ["N", 0.2525, 0.1715, 0.6713], ["O", 0.5104, 0.7915, 0.7449], ["O", 0.0624, 0.5306, 0.8478], ["O", 0.6394, 0.0228, 0.9178], ["O", 0.184, 0.4296, 0.6866], ["Hf", 0.5972, 0.1848, 0.7162], ["N", 0.297, 0.6142, 0.6231], ["O", 0.9018, 0.2634, 0.784], ["Hf", 0.7136, 0.1052, 0.8785], ["O", 0.5001, 0.5097, 0.9644], ["N", 0.963, 0.525, 0.6213], ["Hf", 0.621, 0.7763, 0.7799], ["O", 0.9482, 0.8978, 0.9072], ["N", 0.5246, 0.4949, 0.626], ["O", 0.9007, 0.3737, 0.6781], ["O", 0.4701, 0.2804, 0.8185], ["O", 0.2651, 0.5043, 0.9093], ["O", 0.3326, 0.1036, 0.9003], ["Tb", 0.7457, 0.4126, 0.6541], ["Tb", 0.881, 0.1011, 0.8165], ["Tb", 0.6188, 0.5168, 0.8137], ["O", 0.3012, 0.8325, 0.9086], ["N", 0.5045, 0.6661, 0.8154], ["Tb", 0.242, 0.5353, 0.8156], ["O", 0.0934, 0.584, 0.7884], ["O", 0.6253, 0.5835, 0.7694], ["N", 0.5188, 0.0398, 0.8558], ["O", 0.7708, 0.4293, 0.8043], ["O", 0.1681, 0.8904, 0.7838], ["N", 0.7225, 0.3749, 0.7375], ["Hf", 0.3073, 0.2116, 0.7141], ["O", 0.1174, 0.1951, 0.7303], ["O", 0.1768, 0.3149, 0.6216], ["Tb", 0.6183, 0.1862, 0.8151], ["O", 0.3069, 0.7726, 0.8363], ["Tb", 0.848, 0.3231, 0.935], ["Tb", 0.4918, 0.8189, 0.937], ["N", 0.6605, 0.857, 0.6234], ["Tb", 0.3383, 0.577, 0.7231], ["Hf", 0.6739, 0.8814, 0.7112], ["Tb", 0.2307, 0.1492, 0.8206], ["Hf", 0.0357, 0.0274, 0.6605], ["Tb", 0.0083, 0.5839, 0.7087], ["O", 0.0198, 0.4064, 0.7379], ["O", 0.4856, 0.9832, 0.9647], ["Tb", 0.3523, 0.4207, 0.6587], ["O", 0.0032, 0.0008, 0.6197], ["N", 0.6111, 0.9683, 0.799], ["Hf", 0.531, 0.8566, 0.8353], ["O", 0.3276, 0.6629, 0.9659], ["O", 0.8257, 0.8644, 0.7958], ["Tb", 0.0931, 0.7342, 0.8223], ["O", 0.6703, 0.3204, 0.9632], ["O", 0.4983, 0.9942, 0.6205], ["N", 0.5795, 0.178, 0.6724], ["N", 0.2094, 0.8767, 0.6222], ["Tb", 0.5067, 0.1517, 0.9328], ["O", 0.0677, 0.111, 0.7853], ["Tb", 0.0776, 0.4355, 0.6434], ["Tb", 0.7061, 0.055, 0.6478], ["Tb", 0.6856, 0.7084, 0.6509], ["Tb", 0.0956, 0.3812, 0.8771], ["Tb", 0.8457, 0.4582, 0.8654], ["O", 0.8195, 0.6368, 0.8472], ["Tb", 0.3324, 0.8779, 0.7564], ["O", 0.8101, 0.2481, 0.8448], ["O", 0.995, 0.8382, 0.6719], ["O", 0.2289, 0.7085, 0.7264], ["Tb", 0.8557, 0.0051, 0.935], ["O", 0.9922, 0.4954, 0.9654], ["O", 0.6211, 0.2902, 0.6173], ["Hf", 0.3162, 0.953, 0.8731], ["O", 0.8375, 0.1618, 0.9656], ["N", 0.4605, 0.4214, 0.7119], ["N", 0.3886, 0.085, 0.7311], ["N", 0.8554, 0.0179, 0.6798], ["Hf", 0.0357, 0.7281, 0.6415], ["N", 0.1427, 0.9412, 0.849], ["O", 0.8374, 0.6813, 0.6209], ["Tb", 0.3732, 0.786, 0.6512], ["N", 0.0055, 0.9955, 0.9638], ["O", 0.9851, 0.4958, 0.9034], ["Tb", 0.1469, 0.9639, 0.9354]]}, "definitions": "The barrier for holes is the channel's valence edge less the insulator's, and that for electrons is the insulator's conduction edge less the channel's. By our own rule, the glass's valence edge passes over one filled level for every 20 anions, which in oxides usually puts it 0.2 to 0.7 eV under the highest, and with nitrogen can put it further. Its conduction edge passes over up to as many empty levels that are spread over fewer than ten atoms.", "run_times": ["r²SCAN and HSE06 on the channel's crystal in our DFT code (8 atoms): 8 s on 16 vCPUs (Intel Xeon).", "melt, quench and vibrations of the glass with PET-MAD, 6 runs (97 atoms): 1,606 to 2,038 s each on 4 vCPUs (AMD EPYC).", "r²SCAN relaxation of the glass in our DFT code, 6 runs (97 atoms): 397 to 690 s each on 16 vCPUs (AMD EPYC, Intel Xeon).", "levels of the glass in our DFT code, once with HSE06 and twice with dielectric-dependent PBE0, 6 runs (97 atoms): 275 to 906 s each on 16 vCPUs (AMD EPYC, Intel Xeon).", "melt and quench of the insulator on the channel with PET-MAD, 10 runs (276 atoms): 806 to 1,476 s each on 16 vCPUs (AMD EPYC, Intel Xeon).", "r²SCAN relaxation of the stack in our DFT code, 10 runs (372 atoms): 258 to 613 s each on 16 vCPUs (AMD EPYC, Intel Xeon)."]}